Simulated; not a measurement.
{"formula": "Nb14WFe", "space_group": "Cmmm", "property": "Mössbauer parameters", "of": {"nucleus": "57Fe"}, "method": {"name": "r²SCAN", "program": "dft", "known_error": ""}, "notes": ["The parameters are for atoms at rest. Velocities are for the γ ray of 14.41 keV. The splitting has the sign of eQVzz, for the excited level's tabulated quadrupole moment Q of +160 mb (Stone, IAEA, INDC(NDS)-0833, 2021).", "The isomer shift is against α-iron, at room temperature, from the density at the nucleus by a straight line that is fitted to the measured shifts of 37 sites. A negative field opposes the moment. The field's orbital and dipolar parts are left out. It isn't given as a value for a metal that is under two thirds Fe or has a platinum metal, since in our tests it was 8 to 20 T too small in FeNi, FePt and FeRh, so a small one can even have the wrong sign.", "Spin–orbit coupling is left out, which can move the gradients at and beside W. In our tests it moved some heavy elements' by next to nothing, and Bi's in Bi₂Se₃ by over half.", "The gradients are those of the magnetic state, whose order, uneven filling of the orbitals or slight distortion can give a site a gradient or an asymmetry that the structure's symmetry forbids.", "The remaining notes are on the crystal's structure and ground state.", "r²SCAN puts the magnetic metals Cr, Fe and Co too low in energy beside many of their compounds, so one that has been made can seem unstable, most of all where that element is among its competing phases.", "r²SCAN can give a metal moments that are too large, or that the real one lacks, and can choose the wrong order."], "caution": "Some of these results are doubtful; see the notes after them.", "structure": {"cell": {"a": 6.538, "b": 9.219, "c": 9.276}, "sites": [["Nb", "2a", 0, 0, 0], ["Nb", "2b", 0.5, 0, 0], ["Nb", "4e", 0.25, 0.25, 0], ["Nb", "4f", 0.25, 0.25, 0.5], ["Nb", "8n", 0, 0.25, 0.2514], ["Nb", "8o", 0.25, 0, 0.2617], ["W", "2c", 0.5, 0, 0.5], ["Fe", "2d", 0, 0, 0.5]], "relaxed_in": "r²SCAN", "starting_structure": "a guess, made by putting other elements into a known structure and scaling its cell"}, "values": {"sites": {"Fe": {"isomer_shift_mm_per_s": -0.03, "quadrupole_splitting_mm_per_s": 0.07, "contact_hyperfine_field_T": null, "spin_moment_in_atomic_sphere_μB": 2.31}}}, "ground_state": {"method": "r²SCAN", "program": "dft", "energy_above_hull_meV_per_atom": 31, "magnetic_order": "antiferromagnetic"}, "notes_on_the_results": {"notes": ["At Fe, a coarser mesh of k-points changes the quadrupole splitting by 0.02 mm/s.", "So its gradient, in 10²¹ V/m², isn't given as a value: Vzz = +0.36 along c and η = 0.79.", "At Fe the calculation gives a contact hyperfine field of −1.0 T.", "By Löwdin's projections, Fe's d orbitals hold 6.68 electrons, and dxy + dx²−y² − (dxz + dyz)/2 − dz² is −0.01, with z along the axis of Vzz. These counts move charge from anions to cations, so they compare only between sites with like neighbours, and to about 0.03 electron. A positive imbalance makes Vzz more positive, but uneven p orbitals, which aren't counted, often outweigh it."]}, "run_times": {"this_property": ["r²SCAN single point with electric field gradients, 2 runs (32 atoms, spin-polarised): 45 s (120 k-points) and 54 s (200 k-points) on 16 vCPUs (AMD EPYC).", "r²SCAN single point (32 atoms, 384 k-points, spin-polarised): 4.8 min on 16 vCPUs (Intel Xeon).", "Together these used 1.7 vCPU-hours."]}}